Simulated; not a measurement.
{"formula": "Zr5ZnSb3", "space_group": "P6_3/mcm", "property": "thermal expansion", "method": {"name": "the quasi-harmonic approximation to first order (Grüneisen's relation), by finite displacements in r²SCAN", "program": "The DFT code for the forces and stresses, with our own scripts for the phonons and their sums", "known_error": "In our test of r²SCAN on 24 metals, mostly elements, the mean coefficient near 300 K was typically 10% from the measured one, and nine in ten were within 27%, while along an axis r²SCAN and PBEsol differed by up to 7 × 10⁻⁶/K in seven metals, and by 17 in a layered one."}, "notes": ["The phonons are frozen waves at one special wavevector, in a supercell of 36 atoms, with the crystal pulled and pushed by up to 0.8%.", "The modes and the stiffness are kept as at 0 K, so above 300 K a real crystal's coefficient usually rises further than these do.", "The full quasi-harmonic approximation, which lets the crystal soften as it swells and here, as a simplification, takes each frequency as a straight line in the strain, is no surer than the first order.", "In our test, a finer set of wavevectors typically moved the Grüneisen parameter of a group of modes by under 0.1, but by up to 0.4, and its mean frequency by up to 6%.", "The listed modes are at the volume of 0 K, and their Grüneisen parameters are for pressure from all sides. A single mode's is less sure than a group's, above all at a low frequency.", "In a metal the axes are much less sure than their mean.", "Left out are defects, melting and other changes of phase, and any anharmonicity beyond the modes' shift with strain.", "A mean coefficient is over the directions, and at one temperature unless a range is named. The bulk moduli are Reuss's bound. Those at 0 and 300 K are the static lattice's at those temperatures' volumes, so they have only the softening that comes from swelling. The modes are grouped by frequency, and their Grüneisen parameters are weighted by heat capacity. Those, the thermal pressures and any compliances are at the volume of 0 K with zero-point motion, and the mean coefficient is the thermal pressure over three times the modulus there.", "The values leave out spin–orbit coupling."], "structure": {"cell": {"a": 8.635, "c": 5.847}, "sites": [["Zr", "4d", "1/3", "2/3", 0], ["Zr", "6g", 0.2677, 0, 0.25], ["Zn", "2b", 0, 0, 0], ["Sb", "6g", 0.6148, 0, 0.25]], "relaxed_in": "r²SCAN", "starting_structure": "a calculated one from the Materials Project"}, "values": {"mean_linear_expansion_at_300_K_1e-6_per_K": 9.2, "expansion_by_axis_at_300_K_1e-6_per_K": {"a": 8.5, "b": 8.5, "c": 10.6}, "thermal_pressure_by_axis_at_300_K_MPa_per_K": {"a": 3.2, "b": 3.2, "c": 3.5}, "compliances_at_0_K_per_TPa": {"S11 + S12": 3.66, "S13": -0.91, "S33": 4.67}, "mean_linear_expansion_by_temperature_1e-6_per_K": {"100 K": 6.4, "200 K": 8.6, "300 K": 9.2, "400 K": 9.4, "500 K": 9.5, "700 K": 9.7, "1000 K": 9.8, "1300 K": 9.9}, "mean_linear_expansion_from_300_to_1000_K_1e-6_per_K": 9.6, "fully_quasi_harmonic_expansion_at_300_K_1e-6_per_K": 9.6, "electrons_part_of_expansion_1e-6_per_K": 0.1, "mean_gruneisen_parameter_at_300_K": 1.74, "mean_frequency_by_third_of_the_modes_cm-1": {"lowest": 103, "middle": 155, "highest": 205}, "gruneisen_parameter_by_third_of_the_modes": {"lowest": 1.6, "middle": 1.9, "highest": 1.8}, "part_of_mean_expansion_by_third_of_the_modes_1e-6_per_K": {"lowest": 2.8, "middle": 3.3, "highest": 3.0}, "thermal_pressure_at_300_K_MPa_per_K": 3.3, "zero_point_swelling_percent_of_volume": 0.32, "volume_at_300_K_Å3_per_atom": 21.17, "density_at_300_K_g_per_cm3": 7.73, "static_bulk_modulus_GPa": 121, "bulk_modulus_at_0_K_GPa": 120, "bulk_modulus_at_300_K_GPa": 117, "heat_capacity_at_constant_pressure_at_300_K_J_per_K_mol_atoms": 24.4, "specific_heat_at_300_K_J_per_g_K": 0.248, "electrons_part_of_heat_capacity_J_per_K_mol_atoms": 0.3, "calculated_wavevectors": [{"at": "A", "modes_as_cm-1_and_gruneisen_parameter": [[76, 1.6], [76, 1.6], [76, 1.6], [76, 1.6], [100, 1.4], [100, 1.4], [108, 1.6], [108, 1.6], [109, 1.9], [109, 1.9], [111, 1.4], [111, 1.4], [111, 1.4], [111, 1.4], [117, 1.6], [117, 1.6], [117, 1.6], [117, 1.6], [126, 2.0], [126, 2.0], [126, 2.0], [126, 2.0], [130, 1.9], [130, 1.9], [159, 1.9], [159, 1.9], [159, 1.9], [159, 1.9], [168, 1.9], [168, 1.9], [168, 1.9], [168, 1.9], [178, 1.73], [178, 1.73], [178, 1.79], [178, 1.79], [188, 1.94], [188, 1.94], [188, 1.94], [188, 1.94], [197, 1.86], [197, 1.86], [197, 1.86], [197, 1.86], [202, 1.66], [202, 1.66], [209, 1.9], [209, 1.9], [220, 1.63], [220, 1.63], [220, 1.63], [220, 1.63], [221, 1.7], [221, 1.7]]}]}, "ground_state": {"method": "r²SCAN", "program": "dft", "energy_above_hull_meV_per_atom": 0, "magnetic_order": "none"}, "notes_on_the_results": {"notes": ["The wavevectors were chosen by the learned potentials PET-OMAD and PET-MAD, which give 13.3 and 7.2 × 10⁻⁶/K for the mean coefficient at 300 K, on structures that the potentials relaxed and DFT didn't. In our tests such a set typically missed a denser one's mean coefficient by 1%, and one time in ten by 4%, and an axis by three times as much.", "No mode at these wavevectors has a negative Grüneisen parameter.", "In DFT the crystal has no imaginary mode at the wavevectors that were calculated for these numbers, near the volume that zero-point motion gives it. The electrons are smeared by 0.25 eV, which can hide an instability that comes from states near the Fermi level. The crystal is stable throughout the zone in the learned potentials PET-OMAD, PET-MAD and PET-OMat, on structures that the potentials relaxed and DFT didn't.", "A separate calculation of its harmonic spectrum, by frozen waves, found no imaginary mode at its own wavevectors."]}, "run_times": {"this_property": ["The learned potential PET-OMAD, relaxation, and quasi-harmonic phonons in supercells (18-atom unit cell): 2.3 min on 4 vCPUs (AMD EPYC).", "The learned potential PET-MAD, relaxation, and quasi-harmonic phonons in supercells (18-atom unit cell): 3.2 min on 4 vCPUs (AMD EPYC).", "The learned potential PET-OMat, relaxation, and quasi-harmonic phonons in supercells (18-atom unit cell): 2.2 min on 4 vCPUs (AMD EPYC).", "r²SCAN single point, 14 runs (18 atoms, 175 k-points): 15 to 48 s each on 4 vCPUs (AMD EPYC), summing to 8.4 min.", "r²SCAN single point, 12 runs (36 atoms, 48 k-points): 50 to 64 s each on 16 vCPUs (AMD EPYC), summing to 11 min.", "Together these used 4.0 vCPU-hours."]}}